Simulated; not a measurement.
{"formula": "CoRhAs6", "space_group": "C2/m", "property": "plasma frequency and Fermi velocity", "method": {"name": "r²SCAN", "program": "The DFT code and BoltzTraP2 26.3.1", "known_error": "In our tests on 28 metals, its plasma frequencies missed the measured ones by 13% in the median and were mostly too high, most of all in the magnets Fe and FeSn, at 1.7 and 2.6 times the measured."}, "notes": ["The remaining notes are on the crystal's structure and ground state.", "r²SCAN puts the magnetic metals Cr, Fe and Co too low in energy beside many of their compounds, so one that has been made can seem unstable, most of all where that element is among its competing phases."], "caution": "Some of these results are doubtful; see the notes after them.", "structure": {"cell": {"a": 11.756, "b": 8.355, "c": 8.354, "beta": 134.68}, "sites": [["Co", "4e", 0.25, 0.25, 0], ["Rh", "4f", 0.25, 0.25, 0.5], ["As", "4i", 0.145, 0, 0.2943], ["As", "4i", 0.1507, 0, 0.9913], ["As", "8j", 0.0073, 0.3452, 0.6554], ["As", "8j", 0.1547, 0.3519, 0.1484]], "relaxed_in": "r²SCAN", "starting_structure": "a calculated one from the Alexandria database"}, "values": {"plasma_frequency_eV": null, "rms_fermi_velocity_1e5_m_per_s": null, "resistivity_times_mean_free_path_1e-16_ohm_m2": null}, "ground_state": {"method": "r²SCAN", "program": "dft", "energy_above_hull_meV_per_atom": 9, "magnetic_order": "none"}, "notes_on_the_results": {"notes": ["BoltzTraP2 interpolated the bands from 12455 irreducible k-points. The sums over the Fermi surface are at 300 K, without spin–orbit coupling. The plasma frequency is Drude's, unscreened. All electrons are taken to have one mean free path λ, which isn't calculated. Correlations that make electrons heavier are left out. The figures below failed a check, so they are only a guide, and aren't given as values.", "The plasma frequency is 0.24 eV along b, 0.22 at 17° from a and 0.20 at 17° from the normal to the ab plane, with a root mean square of 0.22. The root-mean-square velocity is 2.96 × 10⁵ m/s. On their own k-mesh, these sums have 0.004 states per eV and atom at the Fermi level.", "The resistivity times λ is 2800 × 10⁻¹⁶ Ω m² along b, 3200 at 8° from a and 5100 at 8° from the normal to the ab plane, with a harmonic mean of 3400. A product of over 999 isn't given as a value, since it is only rough, and the k-mesh's noise can make it far too low.", "With under 0.02 states per eV and atom at the Fermi level the sums are unsure, since the k-meshes may miss or misjudge such small pockets of carriers. The valence and conduction bands overlap by next to nothing, if at all, so the number of carriers depends strongly on the temperature.", "These figures aren't quite converged: between the two densest k-meshes that were used, the lowest, the middle and the highest plasma frequency differ by 0.01, 0.00 and 0.01 eV, and their root mean square by 3%.", "The remaining notes are on the crystal's structure and ground state.", "The ground state's bands, in r²SCAN, touch or overlap only slightly, and that functional can close a real gap."]}, "run_times": {"this_property": ["r²SCAN single point with band energies, 26 runs (16 atoms, 180 k-points): from 23 s (bands at 78 k-points) to 1.9 min (bands at 1,038 k-points) on 16 vCPUs (AMD EPYC), summing to 30 min.", "BoltzTraP2, band interpolation and Boltzmann transport, 4 runs (16 atoms, 5 bands): from 2 s (78 irreducible k-points) to 10 s (1,403 irreducible k-points) on 4 vCPUs (AMD EPYC), summing to 18 s.", "BoltzTraP2, band interpolation and Boltzmann transport, 2 runs (16 atoms, 5 bands): 79 s (4,242 irreducible k-points) and 7.2 min (12,455 irreducible k-points) on 32 vCPUs.", "Together these used 12 vCPU-hours."]}}